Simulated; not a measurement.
{"formula": "Ba3Al2(PO4)4", "space_group": "P-1", "property": "Bader charges", "method": {"name": "r²SCAN, with Bader's analysis of the density", "program": "our DFT code", "known_error": "In our tests on over 100 crystals, our DFT code's and VASP's mean charges of an element differed by 0.01 e in the median, and by about 0.3 e at most, in perchlorates, where our DFT code's match a calculation with all the electrons."}, "notes": ["Sites are numbered by element in the order of the structure's list, and are given only where an element's atoms differ by 0.05 e or more.", "A Bader charge is not an oxidation state: in a salt it's usually smaller, and in an alloy it also counts how the atoms share the space.", "Our own script averages the atoms' charges, and gives any maximum of the density on a bond between two like atoms of a non-metal or metalloid to those atoms.", "The remaining notes are on the crystal's structure and ground state.", "The gap in r²SCAN is typically 20 to 30% too narrow, by our tests."], "values": {"mean_charges_e": {"Ba": 1.7, "Al": 2.61, "P": 3.88, "O": -1.61}, "charges_of_unlike_sites_e": {"Ba1": 1.71, "Ba2": 1.66, "Ba3": 1.72, "O1": -1.65, "O2": -1.63, "O3": -1.58, "O4": -1.65, "O5": -1.64, "O6": -1.58, "O7": -1.58, "O8": -1.65, "O9": -1.58, "O10": -1.64, "O11": -1.58, "O12": -1.63, "O13": -1.64, "O14": -1.58, "O15": -1.58, "O16": -1.63}, "mean_basin_volumes_Å3": {"Ba": 24.3, "Al": 3.5, "P": 2.8, "O": 16.4}}, "structure": {"cell": {"a": 8.916, "b": 9.372, "c": 9.73, "alpha": 108.01, "beta": 93.36, "gamma": 108.02}, "sites": [["Ba", "2i", 0.0093, 0.2561, 0.1026], ["Ba", "2i", 0.3686, 0.6742, 0.6449], ["Ba", "2i", 0.423, 0.1934, 0.9267], ["Al", "2i", 0.195, 0.727, 0.2771], ["Al", "2i", 0.2388, 0.225, 0.5251], ["P", "2i", 0.1496, 0.911, 0.5974], ["P", "2i", 0.1642, 0.4441, 0.8223], ["P", "2i", 0.2777, 0.0355, 0.1917], ["P", "2i", 0.3991, 0.543, 0.2941], ["O", "2i", 0.0182, 0.5701, 0.1874], ["O", "2i", 0.0298, 0.1283, 0.4317], ["O", "2i", 0.1731, 0.0609, 0.0784], ["O", "2i", 0.1914, 0.8636, 0.1912], ["O", "2i", 0.1895, 0.3827, 0.6604], ["O", "2i", 0.1977, 0.3445, 0.9078], ["O", "2i", 0.2008, 0.88, 0.7342], ["O", "2i", 0.2056, 0.8044, 0.4671], ["O", "2i", 0.2521, 0.4755, 0.3577], ["O", "2i", 0.2438, 0.0872, 0.6178], ["O", "2i", 0.2536, 0.6242, 0.8872], ["O", "2i", 0.3032, 0.1549, 0.3477], ["O", "2i", 0.3638, 0.6716, 0.2355], ["O", "2i", 0.4382, 0.4194, 0.1756], ["O", "2i", 0.4419, 0.049, 0.1478], ["O", "2i", 0.4548, 0.3625, 0.58]], "relaxed_in": "r²SCAN", "starting_structure": "a calculated one from the Open Quantum Materials Database"}, "ground_state": {"method": "r²SCAN", "program": "our DFT code", "energy_above_hull_meV_per_atom": 0, "magnetic_order": "none"}, "notes_on_the_results": {"notes": ["The basins leave out 2% of the cell, where the density is under 0.001 electrons per bohr³."]}, "run_times": {"this_property": ["Our DFT code, r²SCAN single point with Bader charges (50 atoms, 64 k-points): 68 s on 16 vCPUs (AMD EPYC)."]}}